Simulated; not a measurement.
{"material": "LaSi₂ on β-Ga₂O₃(001)", "family": "contacts to zinc oxide and gallium oxide", "design": {"semiconductor": "beta-Ga2O3", "face": "(001)", "contact": "LaSi2"}, "name": "LaSi₂ on β-Ga₂O₃(001)", "semiconductor": "beta-Ga2O3", "semiconductor_face": "(001)", "contact": "LaSi2", "contact_structure": "ThSi₂ type", "contact_space_group": "I4_1/amd", "spin": "none, so any magnetic order is left out", "terminating_element": null, "segregated_element": null, "method": "Periodic cells of alternating semiconductor and contact, each with two interfaces and its own orientation of the contact, which takes the strain. The learned potential PET-MAD chose each cell's endings and arrangement. The DFT code then relaxed all but the semiconductor's middle in r²SCAN (PAW, 480 eV). A barrier joins r²SCAN's Fermi level to the bulk's HSE06 band edges through the electrostatic potential in that middle. It and the interface energy are means of the cell's two interfaces. The interface energy is against the bulk semiconductor and the strained contact, whose strain energy is the learned potential's, at the chemical potentials given, which are in the middle of any range that is left free, and against the pure element for any added atoms. That with no reservoir has each cell at the potentials that favour it least, of those that the two crystals allow. A relaxation has settled once its forces are under 0.12 eV/Å and the next step promises under 0.03 eV, or once they are under 0.35 eV/Å and two steps have gained under 0.03 eV.", "check_against_measurements": {"summary": "This method failed its comparison with measurements on such contacts. Against published electron barriers of 28 contacts on ZnO and β-Ga₂O₃, it was 0.57 eV off (root mean square), and 0.28 eV too low on average. The difference between two contacts was 0.75 eV off, which is worse than the 0.25 eV of predicting none, as it makes barriers vary with the metal far more than measured ones do. Compounds and interface energies are unchecked. That comparison came before the search was made to favour stoichiometric faces, and a rerun of most of its cases was still worse than predicting none. The calculated gaps of ZnO and β-Ga₂O₃ are only 2.50 and 4.19 eV, against a measured 3.35 (as quoted in Allen's thesis, University of Canterbury, 2008) and 4.88 (as quoted by Mock et al., Physical Review B 96, 245205, 2017), so hole barriers are probably too low. So these values are this method's, and aren't known to be a real contact's.", "properties": {}}, "notes": ["every interface is clean and at 0 K; the search lets the outer 3 to 4 Å of each crystal mix, which for a reactive metal can take up most or all of the contact, as that may be only 11 Å thick", "the search is short and can miss the lowest arrangement, and the barriers have no image lowering or band bending", "the k-mesh is shifted to leave out the zone's centre, so states at a band's very edge aren't sampled; a negative barrier means that the Fermi level lies in the band, and its size is rough", "in choosing the cells, any more or less O than a stoichiometric face has was priced at whichever end of the semiconductor's range of chemical potentials favours it least"], "caution": "Some of these results are doubtful; see the notes after them.", "electron_barrier_eV": -0.07, "hole_barrier_eV": 4.26, "hse06_band_gap_eV": 4.19, "interface_energy_J_per_m2": -1.9, "interface_energy_with_no_reservoir_J_per_m2": -0.09, "values_are": "means over the cells", "cells_without_a_result": 0, "barrier_standard_error_eV": 0.27, "barrier_standard_error_is": "from the 0.27 eV by which such a contact's cells usually scatter", "chemical_potentials_against_the_elements_eV": {"Ga": -2.61, "O": -1.74, "La": -1.06, "Si": -0.53}, "cells": [{"contact_face": "(001)", "contact_strains_percent": [-1.0, -1.8], "area_angstrom2": 74.5, "formula": "Ga65La20O105Si33", "electron_barrier_eV": -0.07, "hole_barrier_eV": 4.26, "interface_energy_J_per_m2": -1.9, "rough_electron_barriers_at_the_semiconductors_upper_and_lower_faces_from_the_field_in_its_middle_eV": [-0.28, 0.13], "k_mesh": [4, 2, 1], "largest_force_eV_per_angstrom": 0.118, "relaxation_settled": true, "thickest_mixed_layer_angstrom": 1.2, "contact_atoms": 53, "contact_atoms_over_3.6_angstrom_from_the_semiconductors": 34, "structure_from_the_learned_potential": {"lattice_angstrom": [[-6.077, 0.0, 0.0], [0.0, -12.256, 0.0], [-0.029, -0.829, 40.118]], "species": ["Si", "Si", "Si", "Si", "Si", "Si", "Si", "Si", "La", "La", "La", "La", "Ga", "O", "O", "O", "O", "O", "O", "O", "O", "Ga", "Ga", "Ga", "O", "O", "Ga", "O", "O", "Ga", "Ga", "Ga", "Ga", "O", "O", "O", "O", "O", "O", "O", "O", "Ga", "Ga", "Ga", "Ga", "O", "O", "O", "O", "Ga", "Ga", "Ga", "Ga", "O", "O", "O", "O", "O", "O", "O", "O", "Ga", "Ga", "Ga", "Ga", "O", "O", "O", "O", "Ga", "Ga", "Ga", "Ga", "O", "O", "O", "O", "O", "O", "O", "O", "Ga", "Ga", "Ga", "Ga", "O", "O", "O", "O", "Ga", "Ga", "Ga", "Ga", "O", "O", "O", "O", "O", "O", "O", "O", "Ga", "Ga", "Ga", "Ga", "O", "O", "O", "O", "Ga", "Ga", "Ga", "Ga", "O", "O", "O", "O", "O", "O", "O", "O", "Ga", "Ga", "Ga", "Ga", "O", "O", "O", "O", "Ga", "Ga", "Ga", "Ga", "O", "O", "O", "O", "O", "O", "O", "O", "Ga", "Ga", "Ga", "Ga", "O", "O", "O", "O", "Ga", "Ga", "Ga", "Ga", "O", "O", "O", "O", "O", "O", "O", "O", "Ga", "Ga", "Ga", "Ga", "O", "Ga", "O", "O", "O", "Ga", "Ga", "Ga", "O", "O", "O", "O", "O", "O", "O", "O", "Si", "La", "La", "La", "La", "O", "Si", "Si", "Si", "Si", "Si", "Si", "Si", "Si", "La", "La", "La", "La", "Si", "Si", "Si", "Si", "Si", "Si", "Si", "Si", "La", "La", "La", "La", "Si", "Si", "Si", "Si", "Si", "Si", "Si", "Si", "La", "La", "La", "La"], "cartesian_positions_angstrom": [[-2.374, -5.591, -15.52], [-2.352, -11.601, -15.47], [-5.33, -8.668, -15.461], [-5.533, -2.636, -15.374], [-4.035, -0.888, -14.499], [-3.777, -7.093, -14.363], [-0.717, -10.271, -14.343], [-0.992, -4.163, -14.235], [-1.237, -1.027, -12.936], [-3.533, -9.919, -12.803], [-0.602, -7.18, -12.768], [-4.056, -4.489, -12.44], [-4.279, -1.094, -12.154], [-5.68, -2.346, -11.827], [-5.014, -8.551, -11.824], [-1.972, -8.579, -11.768], [-2.93, -2.356, -11.725], [-5.918, -5.896, -10.88], [-2.955, -5.814, -10.856], [-4.584, -12.114, -10.813], [-1.595, -12.198, -10.804], [-4.782, -8.934, -10.054], [-5.937, -2.803, -10.037], [-1.7, -8.998, -10.022], [-3.25, -9.99, -9.973], [-4.418, -3.828, -9.943], [-2.866, -2.821, -9.92], [-1.357, -3.796, -9.863], [-0.176, -9.978, -9.78], [-1.425, -5.709, -9.656], [-0.094, -11.861, -9.592], [-4.472, -5.76, -9.538], [-3.067, -11.853, -9.53], [-1.509, -7.545, -8.901], [-6.07, -1.426, -8.848], [-4.545, -7.579, -8.852], [-3.054, -1.43, -8.79], [-6.051, -5.527, -8.169], [-4.577, -11.649, -8.152], [-3.022, -5.517, -8.151], [-1.558, -11.657, -8.128], [-3.011, -7.378, -7.402], [-6.06, -7.379, -7.395], [-4.581, -1.246, -7.382], [-1.542, -1.251, -7.358], [-3.009, -9.314, -7.22], [-4.58, -3.19, -7.201], [-1.545, -3.184, -7.169], [-6.056, -9.298, -7.147], [-4.534, -10.306, -6.825], [-0.023, -4.192, -6.826], [-1.495, -10.303, -6.809], [-3.064, -4.192, -6.808], [-4.536, -7.039, -6.276], [-3.064, -0.904, -6.257], [-1.502, -7.037, -6.276], [-0.018, -0.906, -6.266], [-4.551, -10.762, -5.062], [-3.044, -4.643, -5.052], [-1.518, -10.771, -5.054], [-0.004, -4.639, -5.062], [-4.557, -7.505, -4.484], [-3.038, -1.377, -4.484], [-1.519, -7.505, -4.484], [0.0, -1.377, -4.484], [-4.557, -2.371, -4.196], [-3.038, -8.498, -4.196], [-1.519, -2.371, -4.196], [0.0, -8.498, -4.196], [-4.557, -4.28, -3.866], [-3.038, -10.408, -3.866], [-1.519, -4.28, -3.866], [0.0, -10.408, -3.866], [-4.557, -6.171, -3.178], [-3.038, -0.043, -3.178], [-1.519, -6.171, -3.178], [0.0, -0.043, -3.178], [-4.557, -10.242, -2.462], [-3.038, -4.115, -2.462], [-1.519, -10.242, -2.462], [0.0, -4.115, -2.462], [-4.557, -12.133, -1.775], [-3.038, -6.005, -1.775], [-1.519, -12.133, -1.775], [0.0, -6.005, -1.775], [-4.557, -1.787, -1.445], [-3.038, -7.915, -1.445], [-1.519, -1.787, -1.445], [0.0, -7.915, -1.445], [-4.557, -8.908, -1.156], [-3.038, -2.78, -1.156], [-1.519, -8.908, -1.156], [0.0, -2.78, -1.156], [-4.557, -5.652, -0.616], [-3.038, -11.78, -0.616], [-1.519, -5.652, -0.616], [0.0, -11.78, -0.616], [-4.557, -9.376, 0.616], [-3.038, -3.248, 0.616], [-1.519, -9.376, 0.616], [0.0, -3.248, 0.616], [-4.557, -6.119, 1.156], [-3.038, -12.247, 1.156], [-1.519, -6.119, 1.156], [0.0, -12.247, 1.156], [-4.557, -0.985, 1.445], [-3.038, -7.113, 1.445], [-1.519, -0.985, 1.445], [0.0, -7.113, 1.445], [-4.557, -2.894, 1.775], [-3.038, -9.022, 1.775], [-1.519, -2.894, 1.775], [0.0, -9.022, 1.775], [-4.557, -4.785, 2.462], [-3.038, -10.913, 2.462], [-1.519, -4.785, 2.462], [0.0, -10.913, 2.462], [-4.557, -8.857, 3.178], [-3.038, -2.729, 3.178], [-1.519, -8.857, 3.178], [0.0, -2.729, 3.178], [-4.557, -10.747, 3.866], [-3.038, -4.619, 3.866], [-1.519, -10.747, 3.866], [0.0, -4.619, 3.866], [-4.557, -0.401, 4.196], [-3.038, -6.529, 4.196], [-1.519, -0.401, 4.196], [0.0, -6.529, 4.196], [-4.557, -7.522, 4.484], [-3.038, -1.394, 4.484], [-1.519, -7.522, 4.484], [0.0, -1.394, 4.484], [-4.552, -4.259, 5.072], [-3.04, -10.388, 5.061], [-1.516, -4.255, 5.053], [-0.005, -10.395, 5.068], [-4.53, -7.992, 6.283], [-3.072, -1.867, 6.256], [-1.505, -7.975, 6.29], [-0.011, -1.851, 6.27], [-1.494, -4.751, 6.794], [-3.056, -10.814, 6.82], [-4.535, -4.721, 6.83], [-0.02, -10.827, 6.83], [-6.049, -5.728, 7.165], [-1.543, -11.834, 7.212], [-3.015, -5.705, 7.226], [-4.571, -11.818, 7.223], [-1.546, -1.513, 7.333], [-4.576, -1.502, 7.382], [-6.057, -7.654, 7.407], [-3.01, -7.638, 7.427], [-1.549, -3.369, 8.088], [-6.065, -9.505, 8.177], [-3.003, -9.512, 8.189], [-4.583, -3.373, 8.189], [-3.044, -1.352, 8.772], [-4.533, -7.461, 8.847], [-6.031, -1.333, 8.844], [-1.512, -7.446, 8.937], [-0.09, -3.185, 9.482], [-3.024, -3.181, 9.525], [-4.45, -9.256, 9.6], [-1.415, -9.312, 9.651], [-0.156, -5.035, 9.805], [-2.856, -12.21, 9.887], [-3.268, -5.023, 9.974], [-1.349, -11.248, 9.983], [-4.39, -11.194, 9.997], [-5.909, -12.214, 10.034], [-4.78, -6.114, 10.05], [-1.697, -6.001, 10.102], [-1.522, -2.825, 10.714], [-5.926, -9.132, 10.849], [-2.915, -9.188, 10.901], [-4.449, -2.811, 10.94], [-2.973, -0.601, 11.662], [-5.552, -0.586, 11.783], [-5.071, -6.568, 11.789], [-2.004, -6.335, 11.857], [-4.24, -1.595, 12.032], [-3.928, -10.54, 12.564], [-0.712, -7.929, 12.725], [-3.783, -5.12, 12.876], [-1.126, -2.016, 12.925], [-0.083, -4.153, 13.302], [-0.986, -10.914, 14.127], [-3.831, -8.022, 14.32], [-4.052, -1.848, 14.343], [-0.903, -5.063, 14.406], [-5.567, -0.199, 15.276], [-2.473, -3.412, 15.4], [-2.372, -9.494, 15.434], [-5.302, -6.493, 15.457], [-5.49, -3.375, 16.582], [-2.462, -0.279, 16.45], [-5.435, -9.504, 16.528], [-2.338, -6.427, 16.542], [-2.473, -3.319, 17.735], [-5.484, -0.306, 17.649], [-2.404, -9.509, 17.768], [-5.424, -6.43, 17.781], [-3.914, -4.897, 18.882], [-0.938, -1.803, 18.833], [-3.942, -11.056, 18.826], [-0.843, -7.992, 18.869], [-0.898, -4.885, 20.03], [-3.986, -1.825, 20.029], [-0.883, -11.03, 20.022], [-3.892, -7.965, 20.039], [-3.958, -4.877, 21.224], [-0.944, -1.86, 21.187], [-3.897, -11.004, 21.168], [-0.844, -7.946, 21.201], [-2.399, -6.412, 22.276], [-5.498, -3.363, 22.378], [-2.456, -0.33, 22.314], [-5.412, -9.498, 22.314], [-5.441, -6.43, 23.543], [-2.476, -3.356, 23.568], [-5.478, -0.29, 23.442], [-2.343, -9.483, 23.513]]}, "structure_relaxed_in_r2scan": {"lattice_angstrom": [[-6.077, 0.0, 0.0], [0.0, -12.256, 0.0], [-0.02, -0.869, 40.115]], "species": ["Si", "Si", "Si", "Si", "Si", "Si", "Si", "Si", "La", "La", "La", "La", "Ga", "O", "O", "O", "O", "O", "O", "O", "O", "Ga", "Ga", "Ga", "O", "O", "Ga", "O", "O", "Ga", "Ga", "Ga", "Ga", "O", "O", "O", "O", "O", "O", "O", "O", "Ga", "Ga", "Ga", "Ga", "O", "O", "O", "O", "Ga", "Ga", "Ga", "Ga", "O", "O", "O", "O", "O", "O", "O", "O", "Ga", "Ga", "Ga", "Ga", "O", "O", "O", "O", "Ga", "Ga", "Ga", "Ga", "O", "O", "O", "O", "O", "O", "O", "O", "Ga", "Ga", "Ga", "Ga", "O", "O", "O", "O", "Ga", "Ga", "Ga", "Ga", "O", "O", "O", "O", "O", "O", "O", "O", "Ga", "Ga", "Ga", "Ga", "O", "O", "O", "O", "Ga", "Ga", "Ga", "Ga", "O", "O", "O", "O", "O", "O", "O", "O", "Ga", "Ga", "Ga", "Ga", "O", "O", "O", "O", "Ga", "Ga", "Ga", "Ga", "O", "O", "O", "O", "O", "O", "O", "O", "Ga", "Ga", "Ga", "Ga", "O", "O", "O", "O", "Ga", "Ga", "Ga", "Ga", "O", "O", "O", "O", "O", "O", "O", "O", "Ga", "Ga", "Ga", "Ga", "O", "Ga", "O", "O", "O", "Ga", "Ga", "Ga", "O", "O", "O", "O", "O", "O", "O", "O", "Si", "La", "La", "La", "La", "O", "Si", "Si", "Si", "Si", "Si", "Si", "Si", "Si", "La", "La", "La", "La", "Si", "Si", "Si", "Si", "Si", "Si", "Si", "Si", "La", "La", "La", "La", "Si", "Si", "Si", "Si", "Si", "Si", "Si", "Si", "La", "La", "La", "La"], "cartesian_positions_angstrom": [[-2.346, -5.57, -15.509], [-2.358, -11.571, -15.461], [-5.344, -8.614, -15.498], [-5.511, -2.6, -15.389], [-4.015, -0.861, -14.499], [-3.784, -7.065, -14.398], [-0.726, -10.196, -14.37], [-0.95, -4.142, -14.225], [-1.223, -1.046, -13.001], [-3.558, -9.812, -12.934], [-0.581, -7.182, -12.843], [-3.975, -4.421, -12.603], [-4.267, -1.05, -12.136], [-5.678, -2.284, -11.797], [-5.023, -8.544, -11.776], [-1.983, -8.533, -11.763], [-2.914, -2.315, -11.699], [-5.986, -5.942, -10.819], [-3.0, -5.774, -10.841], [-4.554, -12.14, -10.724], [-1.561, -12.218, -10.747], [-4.732, -8.954, -10.046], [-5.969, -2.795, -10.05], [-1.651, -8.996, -10.061], [-3.199, -9.981, -9.887], [-4.457, -3.815, -9.911], [-2.904, -2.83, -9.925], [-1.383, -3.786, -9.805], [-0.143, -9.977, -9.722], [-1.458, -5.714, -9.687], [-0.071, -11.865, -9.594], [-4.502, -5.754, -9.592], [-3.03, -11.852, -9.53], [-1.527, -7.558, -8.869], [-6.068, -1.441, -8.797], [-4.549, -7.578, -8.827], [-3.044, -1.447, -8.751], [-6.06, -5.529, -8.134], [-4.568, -11.656, -8.106], [-3.039, -5.518, -8.131], [-1.551, -11.66, -8.088], [-3.022, -7.37, -7.427], [-6.07, -7.367, -7.418], [-4.573, -1.244, -7.388], [-1.532, -1.255, -7.371], [-3.02, -9.299, -7.126], [-4.575, -3.185, -7.118], [-1.54, -3.182, -7.084], [-6.061, -9.285, -7.073], [-4.542, -10.304, -6.823], [-0.018, -4.199, -6.828], [-1.501, -10.297, -6.812], [-3.06, -4.201, -6.813], [-4.544, -7.035, -6.255], [-3.054, -0.9, -6.234], [-1.512, -7.034, -6.258], [-0.013, -0.902, -6.241], [-4.553, -10.75, -5.031], [-3.042, -4.632, -5.024], [-1.517, -10.753, -5.027], [-0.002, -4.627, -5.032], [-4.557, -7.505, -4.484], [-3.038, -1.377, -4.484], [-1.519, -7.505, -4.484], [0.0, -1.377, -4.484], [-4.557, -2.371, -4.196], [-3.038, -8.498, -4.196], [-1.519, -2.371, -4.196], [0.0, -8.498, -4.196], [-4.557, -4.28, -3.866], [-3.038, -10.408, -3.866], [-1.519, -4.28, -3.866], [0.0, -10.408, -3.866], [-4.557, -6.171, -3.178], [-3.038, -0.043, -3.178], [-1.519, -6.171, -3.178], [0.0, -0.043, -3.178], [-4.557, -10.242, -2.462], [-3.038, -4.115, -2.462], [-1.519, -10.242, -2.462], [0.0, -4.115, -2.462], [-4.557, -12.133, -1.775], [-3.038, -6.005, -1.775], [-1.519, -12.133, -1.775], [0.0, -6.005, -1.775], [-4.557, -1.787, -1.445], [-3.038, -7.915, -1.445], [-1.519, -1.787, -1.445], [0.0, -7.915, -1.445], [-4.557, -8.908, -1.156], [-3.038, -2.78, -1.156], [-1.519, -8.908, -1.156], [0.0, -2.78, -1.156], [-4.557, -5.652, -0.616], [-3.038, -11.78, -0.616], [-1.519, -5.652, -0.616], [0.0, -11.78, -0.616], [-4.557, -9.376, 0.616], [-3.038, -3.248, 0.616], [-1.519, -9.376, 0.616], [0.0, -3.248, 0.616], [-4.557, -6.119, 1.156], [-3.038, -12.247, 1.156], [-1.519, -6.119, 1.156], [0.0, -12.247, 1.156], [-4.557, -0.985, 1.445], [-3.038, -7.113, 1.445], [-1.519, -0.985, 1.445], [0.0, -7.113, 1.445], [-4.557, -2.894, 1.775], [-3.038, -9.022, 1.775], [-1.519, -2.894, 1.775], [0.0, -9.022, 1.775], [-4.557, -4.785, 2.462], [-3.038, -10.913, 2.462], [-1.519, -4.785, 2.462], [0.0, -10.913, 2.462], [-4.557, -8.857, 3.178], [-3.038, -2.729, 3.178], [-1.519, -8.857, 3.178], [0.0, -2.729, 3.178], [-4.557, -10.747, 3.866], [-3.038, -4.619, 3.866], [-1.519, -10.747, 3.866], [0.0, -4.619, 3.866], [-4.557, -0.401, 4.196], [-3.038, -6.529, 4.196], [-1.519, -0.401, 4.196], [0.0, -6.529, 4.196], [-4.557, -7.522, 4.484], [-3.038, -1.394, 4.484], [-1.519, -7.522, 4.484], [0.0, -1.394, 4.484], [-4.554, -4.272, 5.04], [-3.04, -10.394, 5.029], [-1.517, -4.275, 5.026], [-0.003, -10.4, 5.033], [-4.541, -7.99, 6.263], [-3.059, -1.876, 6.232], [-1.514, -7.974, 6.269], [-0.004, -1.867, 6.241], [-1.5, -4.746, 6.802], [-3.054, -10.806, 6.819], [-4.544, -4.718, 6.831], [-0.018, -10.816, 6.828], [-6.055, -5.738, 7.088], [-1.539, -11.839, 7.107], [-3.026, -5.716, 7.14], [-4.569, -11.826, 7.122], [-1.53, -1.513, 7.352], [-4.568, -1.507, 7.381], [-6.069, -7.66, 7.432], [-3.02, -7.646, 7.446], [-1.541, -3.368, 8.06], [-6.083, -9.498, 8.139], [-3.021, -9.505, 8.154], [-4.573, -3.366, 8.145], [-3.041, -1.329, 8.731], [-4.542, -7.461, 8.832], [-6.047, -1.323, 8.781], [-1.532, -7.432, 8.9], [-0.057, -3.17, 9.528], [-2.995, -3.174, 9.52], [-4.486, -9.258, 9.661], [-1.466, -9.309, 9.672], [-0.125, -5.038, 9.744], [-2.918, -12.198, 9.899], [-3.218, -5.025, 9.903], [-1.396, -11.258, 9.886], [-4.454, -11.205, 9.916], [-5.964, -12.222, 10.026], [-4.732, -6.093, 10.054], [-1.651, -5.998, 10.132], [-1.516, -2.797, 10.669], [-6.008, -9.096, 10.802], [-2.975, -9.243, 10.872], [-4.478, -2.785, 10.824], [-3.008, -0.63, 11.629], [-5.601, -0.622, 11.725], [-5.07, -6.575, 11.752], [-2.016, -6.405, 11.838], [-4.284, -1.628, 12.011], [-3.913, -10.645, 12.742], [-0.684, -7.921, 12.808], [-3.778, -5.191, 12.972], [-1.15, -2.026, 12.995], [-0.257, -4.226, 13.183], [-0.95, -10.959, 14.172], [-3.824, -8.036, 14.354], [-4.08, -1.934, 14.28], [-0.882, -5.032, 14.481], [-5.538, -0.247, 15.337], [-2.452, -3.4, 15.448], [-2.341, -9.496, 15.456], [-5.303, -6.474, 15.489], [-5.456, -3.373, 16.659], [-2.435, -0.299, 16.501], [-5.421, -9.527, 16.579], [-2.337, -6.442, 16.604], [-2.406, -3.348, 17.759], [-5.467, -0.313, 17.669], [-2.396, -9.526, 17.769], [-5.391, -6.426, 17.787], [-3.89, -4.885, 18.924], [-0.915, -1.814, 18.885], [-3.922, -11.075, 18.859], [-0.841, -7.993, 18.888], [-0.872, -4.888, 20.042], [-3.965, -1.835, 20.037], [-0.87, -11.046, 20.034], [-3.885, -7.977, 20.035], [-3.934, -4.883, 21.224], [-0.93, -1.857, 21.194], [-3.906, -11.026, 21.157], [-0.839, -7.955, 21.18], [-2.387, -6.42, 22.295], [-5.483, -3.354, 22.397], [-2.434, -0.311, 22.338], [-5.391, -9.489, 22.303], [-5.43, -6.432, 23.497], [-2.444, -3.387, 23.546], [-5.468, -0.282, 23.426], [-2.337, -9.48, 23.451]]}}], "notes_on_the_results": {"notes": ["in cell 1 the two interfaces together hold much more O than the semiconductor's formula gives, as the search could add and remove atoms; a real contact with less O to draw on could have another barrier", "at electron barriers under 0.31 eV the Fermi level is inside r²SCAN's own conduction band, whose electrons may hold the barrier up", "a negative interface energy may mean that the two crystals gain by reacting, or may come from where a free chemical potential was put in its range. The barrier is that of the arrangements found, and another search could give a different one", "the search could add or remove atoms at the chemical potentials given, as if from a reservoir, and the interface energy includes what that gained; had the two crystals been their only source, with pure elements left over, the same cells would give −0.09 J/m², or less if those elements reacted in turn", "the valence edge is the highest level on the k-mesh, without spin–orbit coupling, so the gap and the hole barrier may be a little over this method's converged values"]}, "run_times": ["structure search with the learned potential PET-MAD (223 atoms): 680 s on 16 vCPUs (Intel Xeon).", "r²SCAN relaxation (223 atoms): 523 s on 16 vCPUs (AMD EPYC).", "r²SCAN single point (223 atoms): 710 s on 16 vCPUs (AMD EPYC)."]}